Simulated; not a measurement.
{"fragment": "Si2H6", "formula": "Si2H6", "covered_by": "Si*, 16 in the cell, or 13.7 a nm²", "face": "CoSi(100)", "about": "Part of a network of reactions for the thermal atomic layer deposition of CoSi on itself. The slab was cut from the crystal at rev-vdW-DF2's lattice (a = 4.419 Å), and is 7.5 Å thick, with its lowest 50% of atoms held and Co and Si outermost. In rev-vdW-DF2 it had the lowest surface energy, by only 1 to 3%, of 29 endings of 6 low-index faces that aren't polar, each in its smallest cell, at chemical potentials midway between those of the film's equilibria with its two neighbouring solids. In rev-vdW-DF2's tests of this slab with Cl, CO and an adatom, a finer k-mesh than the energies' moved an energy of adsorption by up to 0.008 eV (0.5%), a wider cell (where the site was the same) by 0.005 eV (0.3%), and more held layers by 0.01 eV (0.7%), where the percentages are of those energies' mean size. The clean slab has no moment in rev-vdW-DF2, but r²SCAN+rVV10 has a magnetic state that is 20 meV an atom lower, which isn't used.", "method": "Plane-wave PAW DFT in our DFT code. rev-vdW-DF2 made the structures and vibrations, from starts that learned potentials proposed, and r²SCAN+rVV10, optB88-vdW and RPBE are single points on those structures. optB88-vdW is close kin to rev-vdW-DF2, so their agreement shows little. RPBE has no dispersion, so it binds large fragments too weakly, to the slab and to each other. A star marks what is adsorbed. Energies are electronic, with no zero-point energy unless they say so. PET-MAD ran with D3 dispersion. The slab is Co48Si48, with its lowest 48 atoms held, in a cell of 1.17 nm² by 27.5 Å, with a dipole correction. Its k-mesh is 2×2 shifted for structures and 3×3 for energies, which are extrapolated from a Gaussian smearing of 0.2 eV. Each energy had a search for lower electronic states. rev-vdW-DF2's also tested for a magnet, and the other methods have spin only where it found one. In a bond or a structure the slab's atoms are marked (s) and the layer's (l), and z is from the slab's highest atom under the layer alone. Atoms count as bonded within 1.22 times the sum of their covalent radii plus 0.1 Å, and hollows of different stacking aren't told apart. Wavenumbers are with the slab held still, so by the reduced mass the stretch of a bond to one of its atoms is too low, by up to about half where that atom is much the lighter. The layer is held still too, so the stretch of a heavy atom's bond to one of its light atoms can be several times too low. The layer serves as the surface. Its atoms stay near their places in the lowest arrangement found in which all touch the slab, and none of the slab's moves by over about 1.8 Å. Each energy is taken against that layer alone. Whatever the equation names is added to the whole layer. Whether such a layer would form, or last at a process's temperature, isn't tested here.", "the_layer_alone_in_rev-vdW-DF2": {"copies_by_their_bonds": {"Si to 1 Co and 1 Si": 6, "Si to 2 Co and 1 Si": 3, "Si to 1 Co": 2, "Si to 2 Co and 2 Si": 2, "Si to 1 Si": 2, "Si to 2 Co and 3 Si": 1}, "contacts_of_bonding_length_between_copies": {"Si–Si": 22}}, "known_errors": ["Against 9 binding energies of H, O and small molecules on Ru, Rh and Ir, derived from measurements, the mean absolute error was 0.33 eV (29% of the mean size) in rev-vdW-DF2, 0.49 (43%) in r²SCAN+rVV10, 0.33 (29%) in optB88-vdW and 0.29 (25%) in RPBE. In rev-vdW-DF2, all of them were too strong. RPBE's error is mostly that of NH₃ and two alkanes, which it binds too weakly or not at all. In rev-vdW-DF2, 7 differences between them of over 0.2 eV (0.61 on average) were 25% off, and 100% had the right sign. So rev-vdW-DF2 missed our pass mark (0.2 eV and 25%, with differences under 50% off and 85% right in sign). Trends between faces are barely tested. No measured case had a halogen, a precursor or a large ligand, or was on Mo or a compound.", "That check is of clean faces. Among spectators only two values were checked, water's binding among O on Ru and CO's barrier to burning among O on Rh (with 0.44 of a layer, against the measured 0.5), and the mean absolute error was 0.18 eV (20% of the mean size) in rev-vdW-DF2, 0.33 (37%) in r²SCAN+rVV10, 0.18 (21%) in optB88-vdW and 0.27 (30%) in RPBE. These are too few for a pass.", "A lower arrangement may exist. A fragment that is no step's reactant has seldom had such a start.", "Of 161 random states and tops on covered faces, a search twice as long from another seed found one lower by over 0.1 eV for 29 (18%), by 1.12 eV at most, and only a higher one for 25. It found one for 1 of the 2 that had none.", "In 14 random cases with no spin in the narrower cells, VASP's r²SCAN+rVV10 gave the saddles' heights over their two ends within 0.008 eV of this program's on average (1.0% of their mean size), and 0.04 eV at worst."], "search": "The learned potential PET-MAD relaxed 40 starts, and then 16 changes to the lowest. The starts brought the free molecule down onto the layer, so a lower form may lie behind a barrier. Another learned potential relaxed the lowest again, with more starts. DFT relaxed 5 of the proposed structures.", "reaction": "Si2H6(g) → Si2H6*", "its_energy_eV": {"covered": {"rev-vdW-DF2": -0.41, "r²SCAN+rVV10": -0.39, "optB88-vdW": -0.48, "RPBE": 0.22, "range": "0.70 eV, 187% of their mean size (0.09 eV without RPBE)", "signs": "differ, but only by RPBE's"}, "clean": {"rev-vdW-DF2": -2.26, "r²SCAN+rVV10": -2.67, "optB88-vdW": -2.06, "RPBE": -1.33}}, "rise_from_the_clean_face_eV": {"rev-vdW-DF2": 1.85, "r²SCAN+rVV10": 2.27, "optB88-vdW": 1.57, "RPBE": 1.56, "range": "0.71 eV, 39% of their mean size (0.70 eV without RPBE)", "signs": "agree"}, "in_rev-vdW-DF2": {"bonded": "no bond to the slab", "bonded_on_the_clean_face": "Si to 1 Co and 1 Si (×2); H to 1 Co (×2)", "bonds_to_the_slab_Å": "none, and the nearest contact is 3.15 Å", "own_bonds_Å": {"Si1–H2": 1.5, "Si1–H3": 1.5, "Si1–H4": 1.5, "Si1–Si5": 2.35, "Si5–H6": 1.5, "Si5–H7": 1.5, "Si5–H8": 1.5}, "bader_charge_e": -0.05, "bader_charges_e": {"Si1": 1.93, "H2": -0.65, "H3": -0.65, "H4": -0.66, "Si5": 1.93, "H6": -0.65, "H7": -0.65, "H8": -0.66}, "work_function_eV": {"the_layer_alone": 4.54, "with_it": 4.52}, "wavenumbers_cm-1": "26 46 51 60 76 150 155 375 395 419 581 598 798 878 890 900 915 915 2122 2129 2133 2135 2144 2147", "structure_Å": "Si1 0.00 0.00 5.07; H2 -1.42 0.47 5.01; H3 0.14 -0.92 6.24; H4 0.30 -0.79 3.83; Si5 1.48 1.81 5.29; H6 1.71 2.11 6.74; H7 2.80 1.50 4.66; H8 0.93 3.05 4.65"}, "notes": ["Si2H6* is bound differently on the clean face (Si to 1 Co and 1 Si (×2); H to 1 Co (×2)), so the two faces' values are of unlike states."], "doubts": ["Some of these results are doubtful; see the notes after them."], "notes_on_the_results": {"doubts": ["In rev-vdW-DF2 1 of 3 starts of Si2H6* on the clean face didn't stay as they were. The lowest of those became SiH3SiH2* + H*, 0.05 eV above the given state, which may be short-lived.", "On PET-MAD 16 of 40 starts of Si2H6* on the clean face broke up, so it may split as it lands. Its state is only the lowest that stayed whole."]}, "run_times": ["a search for a fragment's layers with the learned potential PET-MAD (120 atoms): 4,148 s on 16 vCPUs (AMD EPYC).", "anneals by molecular dynamics, and relaxations with a learned potential, and not DFT (112 atoms): 157 s on one shared H100.", "relaxations with a learned potential, and not DFT, 2 runs (112 to 120 atoms): 2 to 17 s each on one shared H100.", "rev-vdW-DF2 relaxation of a slab in our DFT code, 9 runs (112 to 120 atoms): 84 to 1,025 s each on 16 vCPUs (AMD EPYC, Intel Xeon).", "rev-vdW-DF2 single point on a slab in our DFT code, with a search for lower electronic states, 4 runs (112 to 120 atoms): 28 to 774 s each on 16 vCPUs (AMD EPYC, Intel Xeon).", "a search for a fragment's poses with the learned potential PET-MAD (120 atoms): 322 s on 16 vCPUs (Intel Xeon).", "r²SCAN+rVV10 single point on a slab in our DFT code, with a search for lower electronic states, 2 runs (112 to 120 atoms): 271 to 668 s each on 16 vCPUs (Intel Xeon).", "optB88-vdW single point on a slab in our DFT code, with a search for lower electronic states, 2 runs (112 to 120 atoms): 52 to 164 s each on 16 vCPUs (AMD EPYC, Intel Xeon).", "RPBE single point on a slab in our DFT code, with a search for lower electronic states, 2 runs (112 to 120 atoms): 71 to 97 s each on 16 vCPUs (AMD EPYC, Intel Xeon).", "rev-vdW-DF2 force constants of an adsorbate by finite differences in our DFT code, 2 runs (120 atoms): 663 to 1,002 s each on 16 vCPUs (AMD EPYC, Intel Xeon)."]}